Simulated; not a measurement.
{"formula": "NiRh4CuIn2", "space_group": "P4/mmm", "property": "plasma frequency and Fermi velocity", "method": {"name": "r²SCAN", "program": "The DFT code and BoltzTraP2 26.3.1", "known_error": "In our tests on 28 metals, its plasma frequencies missed the measured ones by 13% in the median and were mostly too high, most of all in the magnets Fe and FeSn, at 1.7 and 2.6 times the measured."}, "notes": ["BoltzTraP2 interpolated the bands from 168 irreducible k-points. The sums over the Fermi surface are at 300 K, without spin–orbit coupling. The plasma frequency is Drude's, unscreened. All electrons are taken to have one mean free path λ, which isn't calculated. Correlations that make electrons heavier are left out.", "These are the figures of the magnetic order that is given, and can change much with that order.", "The remaining notes are on the crystal's structure and ground state.", "r²SCAN can give a metal moments that are too large, or that the real one lacks, and can choose the wrong order."], "values": {"plasma_frequency_eV": 4.46, "rms_fermi_velocity_1e5_m_per_s": 4.84, "resistivity_times_mean_free_path_1e-16_ohm_m2": 14.8, "lowest_plasma_frequency_eV": 4.32, "highest_plasma_frequency_eV": 4.52, "resistivity_times_mean_free_path_along_best_axis_1e-16_ohm_m2": 14.3, "resistivity_times_mean_free_path_along_worst_axis_1e-16_ohm_m2": 16.0, "spin_polarisation_of_current_percent": 44}, "structure": {"cell": {"a": 4.346, "c": 6.181}, "sites": [["Ni", "1a", 0, 0, 0], ["Rh", "4i", 0, 0.5, 0.247], ["Cu", "1d", 0.5, 0.5, 0.5], ["In", "1b", 0, 0, 0.5], ["In", "1c", 0.5, 0.5, 0]], "relaxed_in": "r²SCAN", "starting_structure": "a calculated one from the Open Quantum Materials Database"}, "ground_state": {"method": "r²SCAN", "program": "dft", "energy_above_hull_meV_per_atom": 58, "magnetic_order": "ferromagnetic"}, "notes_on_the_results": {"notes": ["The plasma frequency is 4.52 eV in the ab plane and 4.32 along c, with a root mean square of 4.46.", "The resistivity times λ is 14.3 × 10⁻¹⁶ Ω m² in the ab plane and 16.0 along c, with a harmonic mean of 14.8.", "The mean plasma frequency is 3.78 eV for the majority spin and 2.37 eV for the minority spin, which add in squares. In these sums the two spins have 0.19 and 0.28 states per eV and atom, with root-mean-square velocities of 6.46 and 3.32 × 10⁵ m/s. With one relaxation time, the current's spin polarisation is 44%, in favour of the majority spin."]}, "run_times": {"this_property": ["r²SCAN single point with band energies, 3 runs (8 atoms, 720 k-points, spin-polarised): from 13 s (bands at 75 k-points) to 23 s (bands at 320 k-points) on 16 vCPUs (AMD EPYC), summing to 52 s.", "BoltzTraP2, band interpolation and Boltzmann transport, 2 runs (8 atoms, 18 bands): 33 s (168 irreducible k-points) and 60 s (75 irreducible k-points) on 4 vCPUs (Intel Xeon).", "Together these used 20 vCPU-minutes."]}}